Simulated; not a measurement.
{"formula": "Pd4BiAs", "space_group": "C2/c", "property": "Bader charges", "method": {"name": "r²SCAN, with Bader's analysis of the density", "program": "our DFT code", "known_error": "In our tests on over 100 crystals, our DFT code's and VASP's mean charges of an element differed by 0.01 e in the median, and by about 0.3 e at most, in perchlorates, where our DFT code's match a calculation with all the electrons."}, "notes": ["Sites are numbered by element in the order of the structure's list, and are given only where an element's atoms differ by 0.05 e or more.", "A Bader charge is not an oxidation state: in a salt it's usually smaller, and in an alloy it also counts how the atoms share the space.", "Our own script averages the atoms' charges, and gives any maximum of the density on a bond between two like atoms of a non-metal or metalloid to those atoms.", "Electrons between the atoms, as in an electride, count as an atom's unless the density has a maximum there.", "The values leave out spin–orbit coupling."], "structure": {"cell": {"a": 16.472, "b": 5.751, "c": 4.613, "beta": 104.87}, "sites": [["Pd", "8f", 0.0993, 0.1446, 0.8422], ["Pd", "8f", 0.1733, 0.3624, 0.4101], ["Bi", "4e", 0, 0.2662, 0.25], ["As", "4c", 0.25, 0.25, 0]], "relaxed_in": "r²SCAN", "starting_structure": "a calculated one from the Alexandria database"}, "values": {"mean_charges_e": {"Pd": -0.17, "Bi": 0.52, "As": 0.16}, "charges_of_unlike_sites_e": {"Pd1": -0.24, "Pd2": -0.1}, "mean_basin_volumes_Å3": {"Pd": 17.0, "Bi": 21.8, "As": 15.7}}, "ground_state": {"method": "r²SCAN", "program": "our DFT code", "energy_above_hull_meV_per_atom": 66, "magnetic_order": "none"}, "run_times": {"this_property": ["Our DFT code, r²SCAN single point with Bader charges (12 atoms, 450 k-points): 38 s on 16 vCPUs (Intel Xeon)."]}}